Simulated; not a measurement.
{"formula": "Y2RuPtAl4", "space_group": "Amm2", "property": "electric field gradients and quadrupole couplings", "method": {"name": "r²SCAN", "program": "dft", "known_error": "These runs use's own PAW data, which differ from the ground state's."}, "notes": ["The gradients are for atoms at rest. Vzz is the tensor's principal value of largest size. A coupling is the size of eQVzz/h, for the isotope's tabulated quadrupole moment Q (Stone, IAEA, INDC(NDS)-0833, 2021). A site's number counts its element's sites in the structure's order.", "Spin–orbit coupling is left out, which can move the gradients at and beside Pt. In our tests it moved some heavy elements' by next to nothing, and Bi's in Bi₂Se₃ by over half.", "We haven't compared a gradient at Pt with measurement, so the known error doesn't cover it."], "caution": "Some of these results are doubtful; see the notes after them.", "structure": {"cell": {"a": 7.139, "b": 4.179, "c": 10.231}, "sites": [["Y", "2a", 0, 0, 0], ["Y", "2b", 0.5, 0, 0.1289], ["Ru", "2a", 0, 0, 0.2754], ["Pt", "2b", 0.5, 0, 0.8474], ["Al", "4c", 0.1926, 0, 0.7194], ["Al", "4c", 0.3041, 0, 0.407]], "relaxed_in": "r²SCAN", "starting_structure": "a calculated one from the Open Quantum Materials Database"}, "values": {"sites": {"Y1": {"Vzz_1e21_V_per_m2": -9.07, "asymmetry": 0.67}, "Y2": {"Vzz_1e21_V_per_m2": -9.11, "asymmetry": 0.76}, "Ru": {"Vzz_1e21_V_per_m2": 5.59, "asymmetry": 0.76, "isotope": "101Ru", "quadrupole_coupling_size_MHz": 62.2, "highest_NQR_line_MHz": 17.1}, "Pt": {"Vzz_1e21_V_per_m2": 12.5, "asymmetry": 0.94, "Vzz_axis": "along a"}, "Al1": {"Vzz_1e21_V_per_m2": 2.54, "asymmetry": 0.15, "isotope": "27Al", "quadrupole_coupling_size_MHz": 9.02, "highest_NQR_line_MHz": 2.69}, "Al2": {"Vzz_1e21_V_per_m2": 2.32, "asymmetry": 0.53, "isotope": "27Al", "quadrupole_coupling_size_MHz": 8.22, "highest_NQR_line_MHz": 2.35}}}, "ground_state": {"method": "r²SCAN", "program": "dft", "energy_above_hull_meV_per_atom": 62, "magnetic_order": "none"}, "notes_on_the_results": {"notes": ["By Löwdin's projections in the DFT code, Pt's d orbitals hold 9.00 electrons, and dxy + dx²−y² − (dxz + dyz)/2 − dz² is +0.01, with z along the axis of Vzz. These counts move charge from anions to cations, so they compare only between sites with like neighbours, and to about 0.03 electron. A positive imbalance makes Vzz more positive, but uneven p orbitals, which aren't counted, often outweigh it.", "The gradient at Pt is what is left of large parts that cancel.", "At Y1, Y2, Ru, Al1 and Al2, a coarser mesh of k-points may change the gradient by up to a quarter, or by 0.04 × 10²¹ V/m² where it is small.", "Where the asymmetry is near 1, Vzz's sign and axis say little."]}, "run_times": {"this_property": ["r²SCAN single point with electric field gradients (8 atoms, 2,700 k-points): 95 s on 4 vCPUs (Intel Xeon).", "r²SCAN single point with electric field gradients on a coarser k-mesh as a check (8 atoms, 1,344 k-points): 99 s on 4 vCPUs (Intel Xeon).", "r²SCAN single point (8 atoms, 576 k-points): 27 s on 4 vCPUs (AMD EPYC).", "Together these used 15 vCPU-minutes."]}}